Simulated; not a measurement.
{"formula": "BaPdO3", "space_group": "P6_3mc", "property": "spin–orbit splittings at the band edges", "method": {"name": "r²SCAN with spin–orbit coupling", "program": "dft", "known_error": "In our tests on 11 semiconductors with no atom heavier than tellurium, r²SCAN's split-off energies were typically 5% under the measured ones (in Carrier and Wei, arXiv:cond-mat/0403409), while its gaps are usually too narrow, and its spin splittings have had only one test against measurement (Sakano et al., arXiv:1205.3005)."}, "notes": ["The bands, and so the gap, were made self-consistent with spin–orbit coupling, with no atom moved.", "Coordinates of k are in the reciprocal axes of the conventional cell.", "The remaining notes are on the crystal's structure and ground state.", "In our tests on compounds of Rh, Ir, Pd, Pt or Au with oxygen or a halogen, the gap in r²SCAN was typically 30 to 50% narrower than HSE06's, which may itself be too wide."], "caution": "The crystal's structure or ground state is in some doubt; see the notes after the results.", "structure": {"cell": {"a": 5.72, "c": 5.326}, "sites": [["Ba", "2b", "1/3", "2/3", 0], ["Pd", "2a", 0, 0, 0.1528], ["O", "6c", 0.1525, 0.8475, 0.401]], "relaxed_in": "r²SCAN", "starting_structure": "a calculated one from the Open Quantum Materials Database"}, "values": {"r²SCAN_gap_without_the_coupling_eV": 1.94, "r²SCAN_gap_with_the_coupling_eV": 1.93, "valence_top_at": "near k = (0.33, 0, 0)", "conduction_bottom_at": "near k = (0.5, 0, 0.38)", "valence_spin_splitting_meV": 1, "conduction_spin_splitting_meV": 0}, "ground_state": {"method": "r²SCAN", "program": "dft", "energy_above_hull_meV_per_atom": 16, "magnetic_order": "none"}, "notes_on_the_results": {"notes": ["Without the coupling, neither edge is a threefold level that lies clear of the other bands, so no split-off energy is given.", "Spins at the valence edge: the band's two branches lie 1.3 meV apart. The edge is a valley away from the k-points at which time reversal makes them meet, so it has no linear coefficient.", "Spins at the conduction edge: the band's two branches lie within 1 meV of each other. The edge lies 0.147 Å⁻¹ from L, where time reversal makes them meet, and 74 meV lower than the band there. That is more than the splitting, so the edge has been moved by something else, and no linear coefficient describes it.", "The remaining notes are on the crystal's structure and ground state.", "The crystal lies 16 meV per atom above another structure of this formula, one built by analogy with a form of BaMnO₃, in space group P6_3cm."]}, "run_times": {"this_property": ["r²SCAN+SOC single point with band energies (10 atoms, 80 k-points, with a search for the band edges over many further k-points): 23 s on 16 vCPUs (AMD EPYC)."]}}